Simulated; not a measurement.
{"about": "The threshold displacement energy is the least kinetic energy that one atom of a crystal has to be given for a defect to be left behind. It decides which ions and electrons damage the crystal in plasma etching, ion implantation and electron microscopy, and it depends strongly on the direction of the kick.", "case": "O, bonded to 2 Si, in Si2N2O (sinoite structure), kicked in one direction (about 3° off [0 0 1], 79° from pointing at a bonded neighbour)", "series": ["Displacing O, bonded to 2 Si, in Si2N2O (sinoite structure), as the kick's direction (indexed in axes of about 8.9, 5.5 and 4.8 Å) changes", "Displacing an atom Z, bonded to 2 A, in crystals A2X2Z of the sinoite structure, with the kick's direction fixed (about 3° off [0 0 1], 79° from pointing at a bonded neighbour), as the crystal changes"], "method": "Born–Oppenheimer molecular dynamics in r²SCAN, in VASP (plane waves to 400 eV, the PAW files Si_GW, N_GW_new, O_GW_new, the Γ point alone, no spin, and Gaussian smearing of 0.1 eV), in a cell of 200 atoms at the lattice constants of r²SCAN. One atom of the relaxed crystal is given the kick, and our own velocity Verlet integrator moves the atoms on VASP's forces. Friction on the half of the atoms that lie farthest from the kick stands in for the rest of the crystal. A trajectory ends once every atom is back on a site of its own element, though not necessarily its first one, or once the damage has stopped changing. What is left is then relaxed, and counts as damage if an atom is still out of place and the cell lies over 0.5 eV above the perfect one. The kick is raised in strides of 20%, or more while no atom gets far, and the first stride that leaves damage is halved. Where an atom first went over 1.8 bonds and came back, at under two thirds of the threshold, the kicks 9.5% on either side are tried too.", "limits": "The nuclei are classical and start at rest, with no thermal or zero-point motion, which would blur the threshold. The electrons stay in their lowest state without spin, so excited states and doping play no part. The cell as a whole is neutral, though a vacancy and an interstitial in it can take opposite charges. Damage counts as lasting if it's still there at the end, however small the barrier to its healing, so much of it may not survive at room temperature. A stronger kick doesn't always leave more damage, and a narrow window of damage can be missed between the kicks that were tried, or below them.", "tests_of_the_method": "The cell's size, the friction and the rules for ending a trajectory were tested without DFT, on 180 thresholds in eight classical models of Si, diamond, SiC, GaN, CdTe, quartz and MgO, against longer runs in cells of about 4,000 atoms with no friction, and with the damage relaxed in both. Of the thresholds for any damage, 60% were the same and 86% within 20%, but 8% differed by over a factor of 1.5, and those for a vacancy and an interstitial did about as well. In the same models a search in steps of 9.5% found a lower window of damage in a tenth of the cases, a median 30% lower. The PAW files' errors at short range are from two free atoms' energy in r²SCAN, in VASP at 400 eV, less that with all electrons, in PySCF. Of 24 relaxed vacancy–interstitial pairs that were drawn at random (in Al2O3, AlN, GaAs, Ge, MgO, Si3N4, SiC, SiGe, SiO2), and run for 0.5 ps at about 250 K, 24 lasted. ", "lab_check": "In oxides this method missed its check against measurements. It sets r²SCAN's least threshold for a vacancy and an interstitial, over 10 to 16 directions, against one study's least threshold for each atom, as measured by irradiation with electrons: Al in Al2O3, 16.4 against 18 eV (−9%, Radiation Effects 74, 181 (1983)); O in Al2O3, 21.6 against 76 eV (−72%, Radiation Effects 74, 181 (1983)); O in MgO, 19.7 against 49 eV (−60%, J. Chem. Phys. 90, 807 (1989)). Other measurements for O in Al2O3 run from 40 to 90 eV. The median error is 60%, against a pass mark of 25%. Of the 3 pairs whose measured values differ by a factor of 1.5 or more, 3 are in the right order, against a mark of 80%, and the error in their log ratios is 81% of those ratios' size, against a mark of 50%. That is 3 of the 6 atoms that were planned, and the rest were left out for their cost and their little use in chips. Our damage may be among any element and has to last only a picosecond or less, whereas a measurement is put down to one element, and sees only defects that last far longer. The cause of the miss isn't known. These lowest pairs were each run for 0.5 ps at about 280 K and at 890 K. That of O in Al2O3 healed in one of its two runs, but the next lowest, at 23.7 eV, lasted, as did the other two.", "crystal_in_r²SCAN": {"name": "Si2N2O (sinoite structure)", "axes_in_which_directions_are_indexed_Å": {"a": [8.882, 0.0, 0.0], "b": [0.0, 5.493, 0.0], "c": [0.0, 0.0, 4.853]}, "volume_per_atom_Å³": 11.84, "masses_Da": {"Si": 28.08, "N": 14.01, "O": 16.0}, "shortest_distance_between_the_supercell's_images_Å": 14.3, "the_struck_atom's_bonds_Å": {"Si": [1.63, 1.63]}, "the_struck_atom's_Bader_charge": -1.63, "mean_Bader_charges": {"Si": 3.12, "N": -2.3, "O": -1.63}}, "direction": {"name": "about 3° off [0 0 1], 79° from pointing at a bonded neighbour", "unit_vector": [0.022, 0.048, 0.999], "atoms_near_its_line": [{"element": "Si", "ahead_Å": 0.24, "aside_Å": 1.61}, {"element": "Si", "ahead_Å": 0.31, "aside_Å": 1.6}, {"element": "O", "ahead_Å": 4.85, "aside_Å": 0.25}]}, "threshold_displacement_energy_in_r²SCAN": {"for_any_lasting_damage": {"eV": 16.4, "between_eV": [15.7, 17.2]}, "for_a_vacancy_and_an_interstitial": {"eV": 16.4, "between_eV": [15.7, 17.2]}, "about": "Each is the middle of the two kicks that it lies between. The second needs an empty site: one that is left over when as many sites as possible are each given an atom of their own, within 0.8 of their shortest bond, or 0.65 for an atom of another element that has a nearer site. In this open network, an atom with up to four neighbours also fills its first site while it keeps half of them, and has no bond to its own element. And a left-over site with up to four neighbours counts as empty only if the changes in all the atoms' coordination numbers, taken without sign and with 2 more for each bond between anions, add up to more than its own number of neighbours. Otherwise the network is taken to have only switched bonds. The second is usually sought up to three times the first, or 153 eV. The first also counts switched bonds and swapped atoms, if they cost over 0.5 eV. Either counts damage among any of the crystal's elements, and not only the struck one."}, "kicks_tried_in_r²SCAN": [{"kick_eV": 11.9, "outcome": "no damage: the crystal healed", "farthest_move_of_the_struck_atom_Å": 1.93, "most_kinetic_energy_of_another_atom_eV": 1.2, "fs": 74, "steps": 43, "drift_in_energy_as_percent_of_the_kick": 1.0}, {"kick_eV": 14.3, "outcome": "no damage: the crystal healed", "farthest_move_of_the_struck_atom_Å": 2.26, "most_kinetic_energy_of_another_atom_eV": 1.3, "fs": 134, "steps": 70, "drift_in_energy_as_percent_of_the_kick": 2.2}, {"kick_eV": 15.7, "outcome": "no damage: the crystal healed", "farthest_move_of_the_struck_atom_Å": 2.76, "most_kinetic_energy_of_another_atom_eV": 0.8, "fs": 164, "steps": 96, "drift_in_energy_as_percent_of_the_kick": 0.2}, {"kick_eV": 17.2, "outcome": "damage (empty sites: 1 O; atoms between sites or sharing one: 1 O)", "farthest_move_of_the_struck_atom_Å": 4.89, "most_kinetic_energy_of_another_atom_eV": 1.9, "stored_energy_eV": 8.6, "fs": 368, "steps": 134, "drift_in_energy_as_percent_of_the_kick": 4.7}], "course_of_the_weakest_damaging_kick_in_r²SCAN": {"kick_eV": 17.2, "columns": ["fs", "the struck atom's distance from its site, Å", "its kinetic energy, eV", "the cell's potential energy, eV"], "rows": [[3.12, 0.45, 16.64, 0.57], [3.91, 0.56, 16.33, 0.88], [5.48, 0.78, 15.44, 1.74], [8.71, 1.2, 12.44, 4.51], [12.22, 1.59, 8.4, 7.89], [18.81, 2.14, 4.25, 10.84], [28.0, 2.72, 3.01, 11.94], [41.03, 3.45, 2.42, 13.55], [63.31, 3.83, 0.05, 12.38], [93.11, 4.39, 0.08, 13.19], [140.43, 4.56, 0.18, 12.03], [210.65, 4.74, 0.35, 12.05], [314.87, 4.72, 0.3, 11.25]], "highest_potential_energy": {"eV": 14.02, "as_percent_of_the_kick": 82, "fs": 90.0, "the_struck_atom's_distance_from_its_site_Å": 4.39}, "most_kinetic_energy_of_another_atom": {"element": "O", "eV": 1.9, "fs": 53.9}, "closest_approaches_Å": {"N–N": 2.5, "N–O": 2.07, "N–Si": 1.61, "O–O": 1.27, "O–Si": 1.5, "Si–Si": 2.29}, "error_of_the_PAW_files_for_two_free_atoms_that_close_as_percent_of_the_kick": {"N–Si": 0.1, "O–O": 0.3, "O–Si": 0.4}}, "what_it_leaves_in_r²SCAN": {"kick_eV": 17.2, "the_struck_atom_ends": "on another site of its own element, 4.6 Å from its start", "empty_sites": [{"element": "O", "from_the_struck_atom's_site_Å": 0.0}], "atoms_out_of_place": 1, "those_atoms": [{"atom": "another O (number 138)", "moved_Å": 1.21, "nearest_site": "O", "from_that_site_Å": 1.21, "from_the_nearest_empty_site_or_its_periodic_image_Å": 5.55, "neighbours_Å": [["O", 1.52], ["Si", 1.81]]}], "atoms_that_took_a_like_atom's_site": 1, "stored_energy_eV": 8.6, "stored_as_percent_of_the_kick": 50}, "energies_by_method": {"about": "Single points in VASP, without spin, on the r²SCAN structures from the kick of 17.2 eV, each less the perfect cell's energy in the same method. They show how far the methods agree on the energies behind the threshold, and aren't thresholds themselves.", "potential_energy_of_its_highest_frame": {"r²SCAN": {"eV": 14.02}, "PBEsol": {"eV": 12.83, "percent_over_r²SCAN": -8.5}, "RPBE": {"eV": 12.76, "percent_over_r²SCAN": -9.0}, "HSE06": {"eV": 13.98, "percent_over_r²SCAN": -0.3}, "with_other_settings": {"r²SCAN on four k-points": {"eV": 14.02, "percent_over_r²SCAN": 0.0}}, "the_methods_agree_on_its_sign": true}, "energy_stored_in_the_relaxed_damage": {"r²SCAN": {"eV": 8.6}, "PBEsol": {"eV": 7.91, "percent_over_r²SCAN": -8.0}, "RPBE": {"eV": 7.8, "percent_over_r²SCAN": -9.4}, "HSE06": {"eV": 8.6, "percent_over_r²SCAN": 0.0}, "with_other_settings": {"r²SCAN on four k-points": {"eV": 8.61, "percent_over_r²SCAN": 0.1}}, "the_methods_agree_on_its_sign": true}, "spin": "In r²SCAN, a start from parallel moments on the atoms around the damage finds no lower state with spin."}, "projectiles_from_r²SCAN's_threshold_for_any_damage": {"about": "The least energy with which each could hand a free atom of this element 16.4 eV, in one head-on collision. These aren't a real ion's thresholds: it loses energy on its way in and pushes on several atoms at once, but in a compound can hand on more by way of another element's atom.", "ions_eV": {"H": 73.5, "He": 25.6, "B": 17.0, "F": 16.5, "Ar": 20.1, "As": 28.3, "Xe": 42.3}, "electron_keV": 108.0}, "doubts": ["Some of these results are doubtful; see the notes after them."], "structures": {"about": "Lengths are in Å, positions are Cartesian, and atoms are counted from 0.", "primitive_cell": {"symbols": ["Si", "Si", "Si", "Si", "N", "N", "N", "N", "O", "O"], "cell": [[4.4412, -2.7465, 0.0], [4.4412, 2.7465, 0.0], [0.0, 0.0, 4.8528]], "positions": [[1.5688, -0.8306, 0.0012], [7.3137, 0.8306, 2.4276], [7.3137, -0.8306, 0.0012], [1.5688, 0.8306, 2.4276], [1.9322, -0.6825, 1.6759], [6.9502, 0.6825, 4.1023], [6.9502, -0.6825, 1.6759], [1.9322, 0.6825, 4.1023], [4.4412, 1.5741, 4.5989], [4.4412, -1.5741, 2.1725]]}, "struck_atom_of_the_primitive_cell": 8, "supercell_in_primitive_vectors": [[2, 0, 2], [-2, -1, 1], [2, -2, -2]], "struck_atom_of_the_supercell": {"number": 8, "starts_at": [-4.442, 1.572, 9.448]}, "supercell_after_the_kick_of_17.2_eV": {"symbols": ["Si", "Si", "Si", "Si", "N", "N", "N", "N", "O", "O", "Si", "Si", "Si", "Si", "N", "N", "N", "N", "O", "O", "Si", "Si", "Si", "Si", "N", "N", "N", "N", "O", "O", "Si", "Si", "Si", "Si", "N", "N", "N", "N", "O", "O", "Si", "Si", "Si", "Si", "N", "N", "N", "N", "O", "O", "Si", "Si", "Si", "Si", "N", "N", "N", "N", "O", "O", "Si", "Si", "Si", "Si", "N", "N", "N", "N", "O", "O", "Si", "Si", "Si", "Si", "N", "N", "N", "N", "O", "O", "Si", "Si", "Si", "Si", "N", "N", "N", "N", "O", "O", "Si", "Si", "Si", "Si", "N", "N", "N", "N", "O", "O", "Si", "Si", "Si", "Si", "N", "N", "N", "N", "O", "O", "Si", "Si", "Si", "Si", "N", "N", "N", "N", "O", "O", "Si", "Si", "Si", "Si", "N", "N", "N", "N", "O", "O", "Si", "Si", "Si", "Si", "N", "N", "N", "N", "O", "O", "Si", "Si", "Si", "Si", "N", "N", "N", "N", "O", "O", "Si", "Si", "Si", "Si", "N", "N", "N", "N", "O", "O", "Si", "Si", "Si", "Si", "N", "N", "N", "N", "O", "O", "Si", "Si", "Si", "Si", "N", "N", "N", "N", "O", "O", "Si", "Si", "Si", "Si", "N", "N", "N", "N", "O", "O", "Si", "Si", "Si", "Si", "N", "N", "N", "N", "O", "O"], "cell": [[8.8825, -5.4931, 9.7056], [-13.3237, 2.7465, 4.8528], [0.0, -10.9861, -9.7056]], "positions": [[-7.31, -0.83, 4.86], [-1.64, 0.84, 7.31], [-1.58, -0.81, 4.86], [-7.23, 0.84, 7.31], [-6.94, -0.68, 6.53], [-2.15, 0.68, 8.95], [-1.95, -0.67, 6.53], [-6.71, 0.68, 8.95], [-4.32, 1.77, 14.09], [-4.44, -1.59, 7.0], [-7.28, -6.36, 0.01], [-1.54, -4.65, 2.42], [-1.59, -6.34, -0.01], [-7.31, -4.7, 2.43], [-6.93, -6.21, 1.69], [-1.91, -4.78, 4.1], [-1.91, -6.17, 1.67], [-6.94, -4.84, 4.11], [-4.44, -3.93, 4.6], [-4.42, -7.02, 2.24], [-2.86, -3.58, 0.0], [2.92, -1.9, 2.45], [2.87, -3.58, 0.0], [-2.88, -1.91, 2.43], [-2.49, -3.42, 1.68], [2.5, -2.05, 4.11], [2.55, -3.42, 1.68], [-2.52, -2.05, 4.11], [-0.01, -1.16, 4.59], [0.03, -4.31, 2.19], [-2.87, -3.57, 4.85], [2.87, -1.9, 7.27], [2.92, -3.55, 4.86], [-2.88, -1.92, 7.27], [-2.5, -3.43, 6.52], [2.48, -2.06, 8.95], [2.54, -3.43, 6.53], [-2.53, -2.08, 8.95], [-0.06, -1.08, 9.42], [0.01, -4.32, 7.01], [-2.88, -3.59, 9.71], [2.84, -1.92, 12.13], [2.85, -3.57, 9.7], [-2.88, -1.92, 12.14], [-2.52, -3.43, 11.38], [2.5, -2.06, 13.8], [2.48, -3.43, 11.38], [-2.5, -2.07, 13.81], [0.0, -1.2, 14.3], [-0.01, -4.31, 11.88], [1.58, -0.83, 0.01], [7.33, 0.84, 2.42], [7.32, -0.83, -0.02], [1.58, 0.83, 2.43], [1.99, -0.68, 1.67], [7.04, 0.67, 4.11], [6.99, -0.68, 1.67], [1.94, 0.69, 4.1], [4.47, 1.55, 4.61], [4.5, -1.56, 2.29], [-2.89, -9.06, -4.86], [2.86, -7.42, -2.42], [2.89, -9.08, -4.85], [-2.89, -7.39, -2.43], [-2.56, -8.91, -3.18], [2.51, -7.56, -0.75], [2.48, -8.93, -3.18], [-2.59, -7.56, -0.74], [-0.02, -6.7, -0.28], [-0.06, -9.79, -2.58], [-3.13, -9.05, 0.01], [2.87, -7.41, 2.42], [2.88, -9.08, 0.0], [-2.85, -7.39, 2.43], [-2.58, -8.93, 1.67], [2.52, -7.56, 4.1], [2.51, -8.93, 1.68], [-2.41, -7.53, 4.08], [0.04, -6.61, 4.6], [-0.02, -9.78, 2.13], [-2.69, -9.02, 4.84], [2.89, -7.42, 7.29], [2.88, -9.08, 4.85], [-2.87, -7.4, 7.27], [-2.47, -8.91, 6.52], [2.51, -7.57, 8.96], [2.53, -8.93, 6.53], [-2.52, -7.56, 8.95], [-0.01, -6.69, 9.44], [0.02, -9.8, 7.04], [1.57, -6.33, -4.85], [7.3, -4.68, -2.42], [7.32, -6.33, -4.84], [1.57, -4.66, -2.42], [1.93, -6.18, -3.18], [6.94, -4.82, -0.75], [6.94, -6.19, -3.17], [1.92, -4.81, -0.74], [4.44, -3.92, -0.26], [4.44, -7.11, -2.68], [1.55, -6.33, 0.0], [7.32, -4.68, 2.42], [7.31, -6.34, 0.0], [1.61, -4.65, 2.43], [1.93, -6.18, 1.68], [6.97, -4.83, 4.1], [6.95, -6.18, 1.67], [2.01, -4.81, 4.1], [4.5, -3.79, 4.57], [4.44, -7.05, 2.18], [1.62, -6.31, 4.86], [7.31, -4.66, 7.29], [7.31, -6.34, 4.86], [1.59, -4.66, 7.28], [1.96, -6.17, 6.53], [6.92, -4.81, 8.95], [6.96, -6.18, 6.53], [1.91, -4.81, 8.96], [4.41, -3.94, 9.46], [4.45, -7.06, 7.05], [1.56, -6.33, 9.7], [7.31, -4.65, 12.13], [7.31, -6.31, 9.71], [1.56, -4.67, 12.13], [1.92, -6.19, 11.38], [6.95, -4.79, 13.81], [6.93, -6.16, 11.38], [1.92, -4.81, 13.81], [4.43, -3.93, 14.25], [4.43, -7.09, 11.87], [6.09, -3.55, 4.85], [11.74, -1.91, 7.24], [11.68, -3.55, 4.84], [6.01, -1.89, 7.25], [6.39, -3.42, 6.53], [11.44, -2.07, 8.94], [11.37, -3.43, 6.53], [6.27, -2.05, 8.93], [8.6, -2.19, 10.05], [8.88, -4.31, 7.05], [1.56, -11.81, -4.85], [7.34, -10.18, -2.38], [7.58, -11.8, -4.83], [1.53, -10.15, -2.41], [1.89, -11.66, -3.17], [6.96, -10.36, -0.71], [7.04, -11.69, -3.17], [1.93, -10.3, -0.75], [4.44, -9.43, -0.26], [4.44, -12.53, -2.75], [1.53, -11.8, -0.01], [7.31, -10.15, 2.43], [7.31, -11.93, 0.05], [1.55, -10.15, 2.42], [1.89, -11.67, 1.67], [6.97, -10.3, 4.11], [6.89, -11.64, 1.7], [1.91, -10.3, 4.1], [4.44, -9.45, 4.58], [4.41, -12.56, 2.17], [1.56, -11.82, 4.85], [7.32, -10.15, 7.28], [7.32, -11.82, 4.85], [1.59, -10.16, 7.29], [1.92, -11.68, 6.53], [6.95, -10.31, 8.95], [6.98, -11.68, 6.53], [1.95, -10.33, 8.96], [4.45, -9.4, 9.47], [4.44, -12.5, 6.98], [6.02, -9.11, 0.01], [11.77, -7.4, 2.43], [11.8, -9.02, 0.01], [6.0, -7.41, 2.43], [6.37, -8.92, 1.68], [11.4, -7.56, 4.1], [11.4, -8.91, 1.67], [6.36, -7.56, 4.11], [8.88, -6.71, 4.59], [8.88, -9.84, 2.15], [6.01, -9.08, 4.86], [11.74, -7.41, 7.28], [11.76, -9.08, 4.85], [6.02, -7.41, 7.29], [6.37, -8.93, 6.53], [11.38, -7.56, 8.95], [11.39, -8.93, 6.53], [6.39, -7.56, 8.96], [8.88, -6.64, 9.48], [8.89, -9.79, 7.04], [5.98, -14.56, -0.01], [11.78, -12.91, 2.44], [11.77, -14.57, 0.0], [5.98, -12.89, 2.44], [6.36, -14.4, 1.67], [11.41, -13.05, 4.11], [11.41, -14.41, 1.68], [6.35, -13.04, 4.11], [8.89, -12.19, 4.58], [8.89, -15.35, 2.17]]}}, "notes_on_the_results": {"doubts": ["At 17.2 eV the total energy drifted by +0.8 eV, or 5% of the kick."]}, "run_times": ["r²SCAN relaxation of the crystal's own cell in VASP (10 atoms): 422 s on 16 vCPUs (Intel Xeon).", "r²SCAN relaxation in VASP (200 atoms): 617 s on 32 vCPUs (Intel Xeon).", "a leg of a r²SCAN trajectory in VASP, 8 runs (200 atoms): 1,385 to 3,736 s each on 32 vCPUs (AMD EPYC, Intel Xeon).", "r²SCAN relaxation after a trajectory, in VASP (200 atoms): 811 s on 32 vCPUs (Intel Xeon).", "single points in VASP (r²SCAN, PBEsol, RPBE), 3 runs (200 atoms): 238 to 349 s each on 32 vCPUs (AMD EPYC, Intel Xeon).", "single point in VASP (r²SCAN), 4 runs (200 atoms): 271 to 802 s each on 32 vCPUs (Intel Xeon).", "single points in VASP (r²SCAN, HSE06), 3 runs (200 atoms): 1,570 to 2,171 s each on 32 vCPUs (AMD EPYC, Intel Xeon).", "r²SCAN single point in VASP, with Bader's charges by critic2 (200 atoms): 233 s on 32 vCPUs (AMD EPYC)."]}